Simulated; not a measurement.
{"material": "Y₂In on Si(001)", "family": "metallic compounds on silicon and germanium", "design": {"semiconductor": "Si", "face": "(001)", "contact": "Y2In"}, "name": "Y₂In on Si(001)", "semiconductor": "Si", "semiconductor_face": "(001)", "contact": "Y2In", "contact_structure": "relaxed from COD 1539401", "contact_space_group": "P6_3/mmc", "spin": "none, so any magnetic order is left out", "terminating_element": null, "segregated_element": null, "method": "Periodic cells of alternating semiconductor and contact, each with two interfaces and its own orientation of the contact, which takes the strain. The learned potential PET-MAD chose each cell's endings and arrangement. Our DFT code then relaxed all but the semiconductor's middle in r²SCAN (PAW, 480 eV). A barrier joins r²SCAN's Fermi level to the bulk's HSE06 band edges through the electrostatic potential in that middle, with spin–orbit coupling in the valence edge. It and the interface energy are means of the cell's two interfaces. The interface energy is against the bulk semiconductor and the strained contact, whose strain energy is the learned potential's, at the chemical potentials given, which are in the middle of any range that is left free, and against the pure element for any added atoms. That with no reservoir has each cell at the potentials that favour it least, of those that the two crystals allow. A relaxation has settled once its forces are under 0.12 eV/Å and the next step promises under 0.03 eV, or once they are under 0.35 eV/Å and two steps have gained under 0.03 eV.", "check_against_measurements": {"summary": "This method failed its comparison with measurements on such contacts. Against published barriers of 12 compound contacts on Si and Ge, half of them sputtered nitrides and most with one reading, it was 0.30 eV off (root mean square). The difference between two contacts was 0.36 eV off, which is worse than the 0.26 eV of predicting none, and had the right sign in only 7 of 18 pairs that differ by 0.2 eV or more. Three of the nitrides, including the worst miss, had an amorphous layer at the interface, which the calculation lacks, but it fails without them too. SiGe and interface energies are unchecked. So these values are this method's, and aren't known to be a real contact's.", "properties": {}}, "notes": ["every interface is clean and at 0 K; the search lets the outer 3 to 4 Å of each crystal mix, which for a reactive metal can take up most or all of the contact, as that may be only 11 Å thick", "the search is short and can miss the lowest arrangement, and the barriers have no image lowering or band bending", "the k-mesh is shifted to leave out the zone's centre, so states at a band's very edge aren't sampled; a negative barrier means that the Fermi level lies in the band, and its size is rough", "VASP supplied the band edges' small steps from the k-mesh to the true extrema, and the spin–orbit shift"], "caution": "Some of these results are doubtful; see the notes after them.", "electron_barrier_eV": 0.08, "hole_barrier_eV": 1.04, "hse06_band_gap_eV": 1.12, "interface_energy_J_per_m2": -0.44, "interface_energy_with_no_reservoir_J_per_m2": -0.19, "values_are": "means over the cells", "cells_without_a_result": 0, "barrier_standard_error_eV": 0.1, "barrier_standard_error_is": "from the 0.14 eV by which such a contact's cells usually scatter", "chemical_potentials_against_the_elements_eV": {"Si": 0.0, "Y": -0.38, "In": -0.76}, "cells": [{"contact_face": "(0001)", "contact_strains_percent": [0.9, -2.9], "area_angstrom2": 74.0, "formula": "In15Si90Y37", "electron_barrier_eV": 0.13, "hole_barrier_eV": 0.99, "interface_energy_J_per_m2": -0.44, "rough_electron_barriers_at_the_semiconductors_upper_and_lower_faces_from_the_field_in_its_middle_eV": [0.05, 0.21], "k_mesh": [6, 2, 1], "largest_force_eV_per_angstrom": 0.082, "relaxation_settled": true, "thickest_mixed_layer_angstrom": 2.5, "contact_atoms": 52, "contact_atoms_over_3.6_angstrom_from_the_semiconductors": 30, "structure_from_the_learned_potential": {"lattice_angstrom": [[3.846, 3.846, 0.0], [-11.539, 7.693, 0.0], [-3.444, 1.318, 43.492]], "species": ["In", "In", "In", "Y", "Y", "Y", "Si", "Si", "Si", "Y", "Y", "Y", "Si", "Y", "Si", "Y", "Si", "Si", "Si", "Si", "Si", "Si", "Si", "Si", "Si", "Si", "Si", "Si", "Si", "Si", "Si", "Si", "Si", "Si", "Si", "Si", "Si", "Si", "Si", "Si", "Si", "Si", "Si", "Si", "Si", "Si", "Si", "Si", "Si", "Si", "Si", "Si", "Si", "Si", "Si", "Si", "Si", "Si", "Si", "Si", "Si", "Si", "Si", "Si", "Si", "Si", "Si", "Si", "Si", "Si", "Si", "Si", "Si", "Si", "Si", "Si", "Si", "Si", "Si", "Si", "Si", "Si", "Si", "Si", "Si", "Si", "Si", "Si", "Si", "Si", "Si", "Si", "Si", "Si", "Si", "Si", "Y", "Si", "Si", "Si", "Si", "Y", "Y", "Y", "Y", "Si", "Y", "Y", "Y", "In", "In", "In", "Y", "Y", "Y", "In", "In", "In", "Y", "Y", "Y", "Y", "Y", "Y", "In", "In", "In", "Y", "Y", "Y", "Y", "Y", "Y", "In", "In", "In", "Y", "Y", "Y", "Y", "Y", "Y"], "cartesian_positions_angstrom": [[-1.567, 1.59, -15.517], [-2.888, 6.729, -15.236], [-7.931, 7.595, -14.871], [-3.725, 3.737, -14.691], [1.514, 2.246, -14.745], [-5.079, 8.616, -14.193], [3.62, 4.019, -13.675], [0.478, 4.763, -13.638], [-7.705, 9.49, -12.8], [-5.992, 5.797, -12.49], [-1.192, 2.733, -12.444], [-1.911, 6.054, -12.353], [-3.73, 4.006, -11.647], [-9.684, 7.563, -11.675], [-4.137, 7.84, -11.528], [1.945, 3.623, -11.205], [0.074, 5.819, -10.299], [-7.656, 9.318, -10.285], [-3.883, 5.889, -10.171], [-7.731, 5.922, -10.166], [0.082, 1.707, -10.151], [-1.87, 5.829, -8.895], [-5.8, 9.594, -8.852], [-1.876, 1.932, -8.852], [-5.802, 5.791, -8.821], [-9.544, 9.537, -8.802], [-1.912, 3.881, -7.522], [1.918, 3.837, -7.498], [-1.922, 7.706, -7.482], [-5.765, 7.699, -7.464], [-9.626, 7.645, -7.442], [3.83, 3.85, -6.117], [-3.839, 7.696, -6.118], [-7.69, 7.684, -6.11], [-0.004, 3.846, -6.136], [-3.836, 3.853, -6.138], [0.0, 1.923, -4.76], [-7.693, 5.77, -4.76], [-7.693, 9.616, -4.76], [0.0, 5.77, -4.76], [-3.846, 5.77, -4.76], [-5.77, 9.616, -3.4], [-1.923, 5.77, -3.4], [-5.77, 5.77, -3.4], [1.923, 1.923, -3.4], [-1.923, 1.923, -3.4], [-9.616, 7.693, -2.04], [-1.923, 7.693, -2.04], [-5.77, 7.693, -2.04], [1.923, 3.846, -2.04], [-1.923, 3.846, -2.04], [-3.846, 7.693, -0.68], [0.0, 3.846, -0.68], [-3.846, 3.846, -0.68], [-7.693, 7.693, -0.68], [3.846, 3.846, -0.68], [-7.693, 5.77, 0.68], [0.0, 5.77, 0.68], [-3.846, 5.77, 0.68], [-7.693, 9.616, 0.68], [0.0, 1.923, 0.68], [-1.923, 5.77, 2.04], [1.923, 1.923, 2.04], [-1.923, 1.923, 2.04], [-5.77, 5.77, 2.04], [-5.77, 9.616, 2.04], [-1.923, 7.693, 3.4], [1.923, 3.846, 3.4], [-1.923, 3.846, 3.4], [-5.77, 7.693, 3.4], [-9.616, 7.693, 3.4], [0.0, 3.846, 4.76], [-7.693, 7.693, 4.76], [3.846, 3.846, 4.76], [-3.846, 3.846, 4.76], [-3.846, 7.693, 4.76], [0.024, 5.758, 6.08], [-7.695, 9.602, 6.169], [0.058, 1.914, 6.13], [-3.879, 5.784, 6.098], [-7.747, 5.784, 6.142], [-1.917, 5.814, 7.371], [-1.891, 1.841, 7.416], [-5.809, 5.836, 7.454], [-5.799, 9.621, 7.586], [-9.597, 9.549, 7.592], [-1.91, 3.844, 8.584], [-5.771, 3.893, 8.714], [2.055, 3.827, 8.906], [-5.795, 7.67, 8.951], [-9.712, 7.639, 9.044], [-3.797, 3.978, 9.911], [-0.065, 3.656, 9.949], [-3.74, 7.677, 10.171], [-7.74, 7.581, 10.377], [3.825, 3.833, 10.643], [-2.192, 2.001, 11.074], [-3.412, 5.656, 11.466], [-7.514, 5.576, 11.793], [-1.151, 4.716, 11.783], [-7.857, 9.442, 11.912], [-5.292, 3.706, 12.295], [0.917, 2.658, 12.382], [-5.58, 7.47, 12.428], [-9.548, 7.187, 12.994], [0.284, 5.338, 13.553], [-2.03, 3.726, 14.446], [-7.224, 5.127, 14.894], [-8.371, 9.919, 15.019], [0.142, 1.415, 15.176], [-6.206, 7.946, 15.418], [-1.249, 6.766, 15.338], [-4.11, 5.767, 16.581], [0.914, 4.508, 16.401], [-9.305, 7.077, 16.751], [-7.147, 4.957, 18.415], [-2.039, 3.682, 18.357], [-8.473, 10.065, 18.416], [-1.144, 6.633, 18.464], [0.074, 1.511, 18.378], [-6.267, 7.912, 18.545], [-4.116, 5.762, 20.096], [0.966, 4.483, 20.067], [-9.308, 7.09, 20.141], [-1.128, 6.599, 21.766], [0.134, 1.483, 21.835], [-6.253, 7.902, 21.837], [-7.138, 4.938, 21.838], [-2.012, 3.628, 21.853], [-8.424, 10.043, 21.783], [-4.157, 5.8, 23.527], [1.036, 4.416, 23.546], [-9.345, 7.126, 23.57], [-7.149, 4.959, 25.254], [-2.043, 3.683, 25.248], [-8.465, 10.073, 25.262], [-1.139, 6.622, 24.992], [0.081, 1.519, 25.339], [-6.278, 7.924, 25.138], [-4.16, 5.845, 27.123], [1.033, 4.399, 27.138], [-9.306, 7.098, 27.068]]}, "structure_relaxed_in_r2scan": {"lattice_angstrom": [[3.846, 3.846, 0.0], [-11.539, 7.693, 0.0], [-3.449, 1.309, 43.479]], "species": ["In", "In", "In", "Y", "Y", "Y", "Si", "Si", "Si", "Y", "Y", "Y", "Si", "Y", "Si", "Y", "Si", "Si", "Si", "Si", "Si", "Si", "Si", "Si", "Si", "Si", "Si", "Si", "Si", "Si", "Si", "Si", "Si", "Si", "Si", "Si", "Si", "Si", "Si", "Si", "Si", "Si", "Si", "Si", "Si", "Si", "Si", "Si", "Si", "Si", "Si", "Si", "Si", "Si", "Si", "Si", "Si", "Si", "Si", "Si", "Si", "Si", "Si", "Si", "Si", "Si", "Si", "Si", "Si", "Si", "Si", "Si", "Si", "Si", "Si", "Si", "Si", "Si", "Si", "Si", "Si", "Si", "Si", "Si", "Si", "Si", "Si", "Si", "Si", "Si", "Si", "Si", "Si", "Si", "Si", "Si", "Y", "Si", "Si", "Si", "Si", "Y", "Y", "Y", "Y", "Si", "Y", "Y", "Y", "In", "In", "In", "Y", "Y", "Y", "In", "In", "In", "Y", "Y", "Y", "Y", "Y", "Y", "In", "In", "In", "Y", "Y", "Y", "Y", "Y", "Y", "In", "In", "In", "Y", "Y", "Y", "Y", "Y", "Y"], "cartesian_positions_angstrom": [[-1.531, 1.646, -15.533], [-2.927, 6.734, -15.19], [-7.901, 7.585, -14.825], [-3.74, 3.723, -14.675], [1.575, 2.26, -14.715], [-5.097, 8.641, -14.117], [3.653, 4.043, -13.673], [0.557, 4.791, -13.598], [-7.704, 9.527, -12.746], [-5.952, 5.751, -12.478], [-1.145, 2.76, -12.473], [-1.94, 6.041, -12.335], [-3.708, 3.945, -11.636], [-9.685, 7.626, -11.626], [-4.127, 7.782, -11.485], [1.954, 3.664, -11.194], [0.037, 5.784, -10.276], [-7.666, 9.378, -10.297], [-3.882, 5.82, -10.161], [-7.743, 5.89, -10.22], [0.07, 1.758, -10.136], [-1.881, 5.811, -8.874], [-5.79, 9.586, -8.876], [-1.903, 1.94, -8.853], [-5.826, 5.769, -8.848], [-9.543, 9.541, -8.801], [-1.921, 3.875, -7.512], [1.912, 3.838, -7.494], [-1.931, 7.701, -7.482], [-5.766, 7.686, -7.487], [-9.618, 7.635, -7.458], [3.835, 3.852, -6.122], [-3.85, 7.692, -6.121], [-7.687, 7.682, -6.118], [-0.008, 3.846, -6.131], [-3.842, 3.852, -6.135], [0.0, 1.923, -4.76], [-7.693, 5.77, -4.76], [-7.693, 9.616, -4.76], [0.0, 5.77, -4.76], [-3.846, 5.77, -4.76], [-5.77, 9.616, -3.4], [-1.923, 5.77, -3.4], [-5.77, 5.77, -3.4], [1.923, 1.923, -3.4], [-1.923, 1.923, -3.4], [-9.616, 7.693, -2.04], [-1.923, 7.693, -2.04], [-5.77, 7.693, -2.04], [1.923, 3.846, -2.04], [-1.923, 3.846, -2.04], [-3.846, 7.693, -0.68], [0.0, 3.846, -0.68], [-3.846, 3.846, -0.68], [-7.693, 7.693, -0.68], [3.846, 3.846, -0.68], [-7.693, 5.77, 0.68], [0.0, 5.77, 0.68], [-3.846, 5.77, 0.68], [-7.693, 9.616, 0.68], [0.0, 1.923, 0.68], [-1.923, 5.77, 2.04], [1.923, 1.923, 2.04], [-1.923, 1.923, 2.04], [-5.77, 5.77, 2.04], [-5.77, 9.616, 2.04], [-1.923, 7.693, 3.4], [1.923, 3.846, 3.4], [-1.923, 3.846, 3.4], [-5.77, 7.693, 3.4], [-9.616, 7.693, 3.4], [0.0, 3.846, 4.76], [-7.693, 7.693, 4.76], [3.846, 3.846, 4.76], [-3.846, 3.846, 4.76], [-3.846, 7.693, 4.76], [0.025, 5.76, 6.08], [-7.693, 9.599, 6.17], [0.07, 1.916, 6.131], [-3.88, 5.782, 6.099], [-7.749, 5.782, 6.136], [-1.919, 5.818, 7.372], [-1.884, 1.843, 7.405], [-5.815, 5.835, 7.451], [-5.792, 9.614, 7.584], [-9.587, 9.552, 7.598], [-1.917, 3.843, 8.583], [-5.796, 3.895, 8.71], [2.05, 3.831, 8.901], [-5.8, 7.664, 8.944], [-9.705, 7.63, 9.047], [-3.822, 3.969, 9.878], [-0.062, 3.672, 9.962], [-3.752, 7.656, 10.17], [-7.729, 7.572, 10.384], [3.819, 3.852, 10.622], [-2.214, 2.035, 11.065], [-3.423, 5.617, 11.465], [-7.519, 5.568, 11.806], [-1.111, 4.75, 11.792], [-7.849, 9.449, 11.886], [-5.324, 3.696, 12.271], [0.94, 2.672, 12.352], [-5.558, 7.456, 12.418], [-9.57, 7.219, 12.934], [0.296, 5.365, 13.548], [-2.021, 3.775, 14.443], [-7.247, 5.138, 14.838], [-8.377, 9.913, 15.014], [0.147, 1.398, 15.137], [-6.201, 7.946, 15.409], [-1.248, 6.816, 15.343], [-4.115, 5.81, 16.576], [0.906, 4.522, 16.396], [-9.308, 7.056, 16.761], [-7.173, 4.95, 18.378], [-2.048, 3.693, 18.346], [-8.498, 10.073, 18.404], [-1.148, 6.641, 18.448], [0.064, 1.512, 18.342], [-6.302, 7.916, 18.536], [-4.101, 5.751, 20.109], [0.961, 4.491, 20.075], [-9.317, 7.097, 20.151], [-1.13, 6.594, 21.754], [0.136, 1.482, 21.838], [-6.246, 7.884, 21.846], [-7.139, 4.933, 21.844], [-2.019, 3.629, 21.904], [-8.413, 10.033, 21.746], [-4.162, 5.807, 23.521], [1.08, 4.376, 23.536], [-9.371, 7.146, 23.562], [-7.165, 4.953, 25.294], [-2.06, 3.691, 25.309], [-8.456, 10.08, 25.27], [-1.14, 6.615, 24.957], [0.082, 1.548, 25.373], [-6.288, 7.918, 25.156], [-4.156, 5.866, 27.171], [1.068, 4.432, 27.143], [-9.324, 7.087, 27.064]]}}, {"contact_face": "(10-11)", "contact_strains_percent": [0.9, -0.9], "area_angstrom2": 44.4, "formula": "In6Si48Y15", "electron_barrier_eV": 0.02, "hole_barrier_eV": 1.1, "interface_energy_J_per_m2": -0.43, "k_mesh": [6, 4, 1], "largest_force_eV_per_angstrom": 0.029, "relaxation_settled": true, "thickest_mixed_layer_angstrom": 0.0, "contact_atoms": 21, "contact_atoms_over_3.6_angstrom_from_the_semiconductors": 9, "structure_from_the_learned_potential": {"lattice_angstrom": [[3.846, 3.846, 0.0], [-7.693, 3.846, 0.0], [3.497, -1.599, 34.272]], "species": ["In", "Y", "In", "Y", "Y", "Y", "Si", "Si", "Si", "Si", "Si", "Si", "Si", "Si", "Si", "Si", "Si", "Si", "Si", "Si", "Si", "Si", "Si", "Si", "Si", "Si", "Si", "Si", "Si", "Si", "Si", "Si", "Si", "Si", "Si", "Si", "Si", "Si", "Si", "Si", "Si", "Si", "Si", "Si", "Si", "Si", "Si", "Si", "Si", "Si", "Si", "Si", "Si", "Si", "Y", "Y", "Y", "In", "Y", "In", "Y", "Y", "Y", "In", "Y", "In", "Y", "Y", "Y"], "cartesian_positions_angstrom": [[0.463, 1.486, -13.624], [-3.821, 5.76, -13.38], [-4.043, 2.132, -13.15], [-1.831, 3.776, -11.301], [1.889, 3.891, -11.344], [-5.798, 3.878, -11.117], [-3.834, 5.763, -10.389], [0.018, 5.771, -10.22], [0.0, 1.93, -10.179], [-1.946, 5.752, -8.859], [-5.726, 5.795, -8.836], [-1.909, 1.926, -8.786], [-5.761, 3.848, -7.498], [1.931, 3.847, -7.459], [-1.936, 3.857, -7.468], [-3.853, 3.846, -6.12], [3.859, 3.85, -6.124], [-0.003, 3.845, -6.121], [-3.846, 5.77, -4.76], [0.0, 1.923, -4.76], [0.0, 5.77, -4.76], [-1.923, 1.923, -3.4], [-1.923, 5.77, -3.4], [1.923, 1.923, -3.4], [-1.923, 3.846, -2.04], [-5.77, 3.846, -2.04], [1.923, 3.846, -2.04], [3.846, 3.846, -0.68], [0.0, 3.846, -0.68], [-3.846, 3.846, -0.68], [0.0, 1.923, 0.68], [0.0, 5.77, 0.68], [-3.846, 5.77, 0.68], [-1.923, 5.77, 2.04], [1.923, 1.923, 2.04], [-1.923, 1.923, 2.04], [-5.77, 3.846, 3.4], [1.923, 3.846, 3.4], [-1.923, 3.846, 3.4], [0.0, 3.846, 4.76], [-3.846, 3.846, 4.76], [0.0, 0.0, 4.76], [0.002, 5.771, 6.122], [-3.861, 5.765, 6.124], [0.006, 1.924, 6.12], [-1.911, 1.914, 7.466], [-1.933, 5.769, 7.456], [1.915, 1.922, 7.497], [-1.925, 3.844, 8.787], [-5.808, 3.82, 8.834], [1.955, 3.864, 8.86], [-3.842, 3.842, 10.169], [-0.012, 3.851, 10.218], [-0.008, 0.01, 10.39], [-5.738, 5.739, 11.114], [-1.893, 5.731, 11.347], [-2.013, 1.998, 11.298], [0.199, 3.647, 13.146], [-3.876, 7.706, 13.384], [-4.308, 4.296, 13.626], [-1.751, 5.589, 14.946], [-2.122, 2.115, 14.975], [1.431, 2.41, 15.677], [-3.687, 7.532, 16.796], [-4.021, 4.014, 17.132], [-0.502, 4.348, 17.474], [-1.777, 1.776, 18.595], [1.775, 2.061, 19.298], [-2.442, 6.282, 19.324]]}, "structure_relaxed_in_r2scan": {"lattice_angstrom": [[3.846, 3.846, 0.0], [-7.693, 3.846, 0.0], [3.52, -1.592, 34.301]], "species": ["In", "Y", "In", "Y", "Y", "Y", "Si", "Si", "Si", "Si", "Si", "Si", "Si", "Si", "Si", "Si", "Si", "Si", "Si", "Si", "Si", "Si", "Si", "Si", "Si", "Si", "Si", "Si", "Si", "Si", "Si", "Si", "Si", "Si", "Si", "Si", "Si", "Si", "Si", "Si", "Si", "Si", "Si", "Si", "Si", "Si", "Si", "Si", "Si", "Si", "Si", "Si", "Si", "Si", "Y", "Y", "Y", "In", "Y", "In", "Y", "Y", "Y", "In", "Y", "In", "Y", "Y", "Y"], "cartesian_positions_angstrom": [[0.438, 1.512, -13.629], [-3.82, 5.775, -13.376], [-4.088, 2.119, -13.18], [-1.836, 3.766, -11.298], [1.884, 3.875, -11.364], [-5.798, 3.875, -11.114], [-3.836, 5.754, -10.402], [0.022, 5.752, -10.216], [-0.01, 1.929, -10.16], [-1.949, 5.753, -8.856], [-5.733, 5.795, -8.834], [-1.911, 1.925, -8.778], [-5.76, 3.849, -7.5], [1.936, 3.847, -7.453], [-1.932, 3.857, -7.46], [-3.853, 3.848, -6.12], [3.865, 3.848, -6.123], [0.0, 3.845, -6.12], [-3.846, 5.77, -4.76], [0.0, 1.923, -4.76], [0.0, 5.77, -4.76], [-1.923, 1.923, -3.4], [-1.923, 5.77, -3.4], [1.923, 1.923, -3.4], [-1.923, 3.846, -2.04], [-5.77, 3.846, -2.04], [1.923, 3.846, -2.04], [3.846, 3.846, -0.68], [0.0, 3.846, -0.68], [-3.846, 3.846, -0.68], [0.0, 1.923, 0.68], [0.0, 5.77, 0.68], [-3.846, 5.77, 0.68], [-1.923, 5.77, 2.04], [1.923, 1.923, 2.04], [-1.923, 1.923, 2.04], [-5.77, 3.846, 3.4], [1.923, 3.846, 3.4], [-1.923, 3.846, 3.4], [0.0, 3.846, 4.76], [-3.846, 3.846, 4.76], [0.0, 0.0, 4.76], [-0.0, 5.771, 6.118], [-3.864, 5.768, 6.122], [0.008, 1.922, 6.119], [-1.913, 1.914, 7.458], [-1.936, 5.771, 7.451], [1.914, 1.923, 7.498], [-1.935, 3.846, 8.776], [-5.804, 3.823, 8.831], [1.95, 3.866, 8.852], [-3.836, 3.845, 10.159], [-0.02, 3.869, 10.212], [-0.01, 0.02, 10.398], [-5.74, 5.746, 11.108], [-1.883, 5.745, 11.358], [-2.009, 2.007, 11.292], [0.239, 3.655, 13.171], [-3.874, 7.693, 13.37], [-4.287, 4.263, 13.622], [-1.739, 5.569, 14.942], [-2.084, 2.1, 14.972], [1.424, 2.4, 15.684], [-3.689, 7.513, 16.798], [-4.014, 4.015, 17.144], [-0.49, 4.363, 17.492], [-1.757, 1.785, 18.608], [1.753, 2.083, 19.319], [-2.438, 6.306, 19.35]]}}], "notes_on_the_results": {"notes": ["at electron barriers under 0.11 eV the Fermi level is inside r²SCAN's own conduction band, whose electrons may hold the barrier up", "in 1 of its 2 cells the two crystals have mixed, so the interface isn't abrupt: the barrier there is that of the mixed layer found, and not of the contact's own crystal and face, and the interface energy includes the heat of that reaction, as far as this thin cell and short search let it go", "the search could add or remove atoms at the chemical potentials given, as if from a reservoir, and the interface energy includes what that gained; had the two crystals been their only source, with pure elements left over, the same cells would give −0.19 J/m², or less if those elements reacted in turn"]}, "run_times": ["structure search with the learned potential PET-MAD, 2 runs (69 to 142 atoms): 410 to 743 s each on 16 vCPUs (AMD EPYC).", "r²SCAN relaxation in our DFT code, 2 runs (69 to 142 atoms): 120 to 407 s each on 16 vCPUs (Intel Xeon).", "r²SCAN single point in our DFT code (142 atoms): 794 s on 16 vCPUs (Intel Xeon).", "r²SCAN single point in our DFT code (69 atoms): 159 s on 16 vCPUs (Intel Xeon)."]}